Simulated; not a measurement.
{"formula": "Ba6SnO2", "space_group": "C2/m", "property": "magnetic ground state among collinear orders", "method": {"name": "r²SCAN+rVV10", "program": "dft", "known_error": "On metals with no moment on V to Ni or in an f shell in our tests, it told rightly whether a magnet has a net moment or is an antiferromagnet in 4 of 7, gave moments to 7 of 18 that have no magnetic order, and made weak magnets' moments several times too large. Its competing phases and elements may have used any of our builds. Put on one zero, their energies agreed within 0.13 meV per atom in nine of ten, but about one magnetic run in fifty ended in another state."}, "notes": ["The moments are spins alone, and a site's is that within a sphere whose radius is about 0.4 of its atom's shortest bond.", "A label such as Ba3 counts that element's sites, in the structure's order.", "The values with spin–orbit coupling rest on a further run, with no atom moved and the spins started along c. All the others leave it out.", "The polarisation is averaged over about 0.1 eV."], "caution": "Some of these results are doubtful; see the notes after them.", "values": {"magnetic_order": "ferromagnetic", "kind_of_order_is_decided_in_this_method": false, "net_moment_μB_per_formula_unit": 1.69, "magnetisation_T": 0.053, "site_moments_μB": {"Ba3": 0.04, "Sn": -0.03}, "spin_polarisation_at_fermi_level_percent": 1, "with_spin_orbit": {"net_spin_moment_μB_per_formula_unit": 0.15}, "without_it_on_the_same_k_points": {"net_spin_moment_μB_per_formula_unit": 1.63}, "list_of_orders": [{"order": "parallel spins", "energy_meV_per_magnetic_atom": 0}, {"order": "no moments", "energy_meV_per_magnetic_atom": 14.0}]}, "structure": {"cell": {"a": 15.13, "b": 5.637, "c": 10.974, "beta": 128.05}, "sites": [["Ba", "4i", 0.009, 0, 0.3221], ["Ba", "4i", 0.2871, 0, 0.1337], ["Ba", "4i", 0.3363, 0, 0.7799], ["Sn", "2a", 0, 0, 0], ["O", "4i", 0.1989, 0, 0.8437]], "relaxed_in": "r²SCAN+rVV10", "starting_structure": "a calculated one from the Alexandria database"}, "ground_state": {"method": "r²SCAN+rVV10", "program": "dft", "energy_above_hull_meV_per_atom": 110}, "notes_on_the_results": {"notes": ["By their coarse meshes of k-points, the list's energies can be several meV off.", "In a separate calculation of its elastic constants at 0 K, a strain lowered the structure's energy, so it came out mechanically unstable. These values are for it undistorted.", "The magnetic order is undecided, since a rougher run with opposed spins, which are slight within the atomic spheres, ended near or below parallel spins and wasn't followed up. The values are for the lowest of the other states. DFT often gives a metal weak moments that the real one lacks, so this one's may not be real.", "No state is clearly lower than this one, of those found from seven collinear starts. The list's distances and energies, per magnetic atom, are from rougher runs with fewer k-points, on the structure relaxed from parallel spins. With the two compared states relaxed and with the full k-points, the best other state lies 8.7 meV per magnetic atom higher. Most of the moment lies outside the spheres of the atoms that count as magnetic, so these energies aren't couplings between those atoms' spins. One rougher run, whose opposed spins are slight within the atomic spheres, ended 3.7 meV per magnetic atom above parallel spins, and isn't counted among the other states. So parallel spins may lead by less or not at all. The atoms that count as magnetic here are 2/3 of the Ba and all of the Sn.", "It isn't a half-metal: the minority spin has a gap of 0.23 eV, but the Fermi level lies 0.29 eV above it.", "Its states at the Fermi level have no value with spin–orbit coupling, since the ground state and the further runs with it and without it don't all have the same net moment, which may or may not be the coupling's doing."]}}